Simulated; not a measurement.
{"formula": "BaPdWO6", "space_group": "P312", "property": "phonon spectrum", "method": {"name": "harmonic phonons by finite displacements in r²SCAN", "program": "The DFT code for the forces and phonopy 4.13 for the interpolation, with our own scripts for the force constants and sums", "known_error": "In our tests of r²SCAN on insulators without moments, the highest optical frequency at Γ, without any longitudinal shift, was typically 1.3% from the measured one (91 crystals) and the entropy at 298 K 1.2% (62), with nine in ten within about 6 and 4%, but one soft polar mode was 30% too low."}, "notes": ["The force constants are from frozen waves at 4 distinct wavevectors, on a superlattice that is at least 10 Å across.", "The LO–TO splitting is from Born charges and ε∞ found by perturbation theory with r²SCAN.", "The sums over the modes are given whether or not the crystal survives to each temperature, and leave out anharmonicity and thermal expansion.", "An instability between the calculated wavevectors could be missed, as could a weak one to a uniform strain.", "The Debye temperature is that of a Debye spectrum with the same mean frequency, and can lie far from the usual one, which rests on the sound waves.", "The dispersion's lines are in the reciprocal axes of the conventional cell, and run from Γ up to the wave that doubles the primitive cell. A point with * is interpolated, which is least sure for the lowest branches, and can make a real mode imaginary. At ζ = 0 the longitudinal modes have their shift for that direction.", "The values leave out spin–orbit coupling.", "The remaining notes are on the crystal's structure and ground state.", "In our tests on compounds of Rh, Ir, Pd, Pt or Au with oxygen or a halogen, the gap in r²SCAN was typically 30 to 50% narrower than HSE06's, which may itself be too wide."], "structure": {"cell": {"a": 5.256, "c": 5.719}, "sites": [["Ba", "1a", 0, 0, 0], ["Pd", "1d", "1/3", "2/3", 0.5], ["W", "1f", "2/3", "1/3", 0.5], ["O", "6l", 0.3895, 0.0112, 0.6897]], "relaxed_in": "r²SCAN", "starting_structure": "a calculated one from the Alexandria database"}, "values": {"has_imaginary_modes": false, "highest_frequency_cm-1": 771, "optical_frequencies_at_gamma_cm-1": [80, 88, 88, 140, 175, 175, 231, 258, 258, 297, 314, 314, 473, 473, 511, 523, 523, 544, 578, 578, 591, 604, 604, 769], "frequencies_at_zone_boundary_cm-1": {"L": [24, 58, 79, 95, 104, 118, 157, 175, 187, 221, 232, 265, 271, 283, 319, 464, 515, 516, 527, 542, 567, 573, 588, 592, 631, 642, 769], "M": [42, 57, 82, 85, 103, 120, 154, 174, 199, 225, 230, 266, 268, 271, 319, 463, 505, 517, 532, 550, 558, 573, 584, 604, 614, 670, 770], "A": [51, 51, 73, 73, 82, 139, 145, 167, 167, 240, 258, 258, 287, 318, 318, 480, 480, 516, 527, 527, 579, 579, 591, 594, 594, 628, 768]}, "dispersion_cm-1": {"(ζ, 0, 0)": {"ζ = 0": [0, 0, 0, 80, 88, 98, 140, 175, 183, 231, 258, 269, 297, 314, 317, 473, 511, 520, 523, 544, 570, 578, 586, 591, 604, 687, 769], "ζ = 1/4*": [22, 48, 79, 82, 97, 110, 136, 173, 191, 231, 252, 262, 280, 294, 317, 461, 497, 524, 527, 554, 556, 581, 586, 603, 605, 680, 770], "ζ = 1/2": [42, 57, 82, 85, 103, 120, 154, 174, 199, 225, 230, 266, 268, 271, 319, 463, 505, 517, 532, 550, 558, 573, 584, 604, 614, 670, 770]}, "(ζ, ζ, 0)": {"ζ = 0": [0, 0, 0, 80, 88, 98, 140, 175, 183, 231, 258, 269, 297, 314, 317, 473, 511, 520, 523, 544, 570, 578, 586, 591, 604, 687, 769], "ζ = 1/3*": [59, 65, 88, 97, 105, 110, 155, 175, 197, 213, 249, 259, 279, 283, 303, 476, 497, 500, 540, 544, 559, 576, 578, 597, 624, 665, 770], "ζ = 1/2": [42, 57, 82, 85, 103, 120, 154, 174, 199, 225, 230, 266, 268, 271, 319, 463, 505, 517, 532, 550, 558, 573, 584, 604, 614, 670, 770]}, "(0, 0, ζ)": {"ζ = 0": [0, 0, 0, 88, 88, 133, 148, 175, 175, 239, 258, 258, 297, 314, 314, 473, 473, 515, 523, 523, 578, 578, 591, 604, 604, 627, 769], "ζ = 1/4*": [32, 32, 55, 82, 83, 136, 148, 171, 172, 239, 256, 260, 292, 315, 318, 475, 478, 515, 523, 526, 578, 579, 591, 596, 602, 628, 768], "ζ = 1/2": [51, 51, 73, 73, 82, 139, 145, 167, 167, 240, 258, 258, 287, 318, 318, 480, 480, 516, 527, 527, 579, 579, 591, 594, 594, 628, 768]}}, "density_of_states": {"bin_width_cm-1": 40, "percent_of_modes": [1, 10, 9, 6, 7, 5, 10, 8, 0, 0, 0, 4, 7, 9, 14, 5, 3, 0, 0, 4]}, "mean_frequency_cm-1": 353, "mean_frequency_by_element_cm-1": {"Ba": 89, "Pd": 254, "W": 171, "O": 444}, "debye_temperature_of_the_mean_frequency_K": 677, "widest_gap_cm-1": 141, "branch_groups": [{"branches": 7, "range_cm-1": [0, 157], "kinetic_energy_percent": {"Ba": 41, "W": 28, "O": 16, "Pd": 14}}, {"branches": 8, "range_cm-1": [167, 319], "kinetic_energy_percent": {"O": 71, "Pd": 18}}, {"branches": 11, "range_cm-1": [460, 687], "kinetic_energy_percent": {"O": 93}}, {"branches": 1, "range_cm-1": [768, 771], "kinetic_energy_percent": {"O": 99}}], "zero_point_energy_meV_per_atom": 65.7, "vibrational_free_energy_meV_per_atom": {"50 K": 65, "100 K": 63, "200 K": 51, "298 K": 32, "600 K": -62, "1000 K": -242}, "vibrational_entropy_J_per_K_mol_atoms": {"50 K": 2.6, "100 K": 7.0, "200 K": 15.1, "298 K": 22.0, "600 K": 36.9, "1000 K": 49.0}, "isochoric_heat_capacity_J_per_K_mol_atoms": {"50 K": 4.3, "100 K": 8.7, "200 K": 15.1, "298 K": 19.0, "600 K": 23.1, "1000 K": 24.2}, "isochoric_specific_heat_at_298_K_J_per_g_K": 0.326, "mean_on_site_force_constant_N_per_m": {"Ba": 79, "Pd": 568, "W": 533, "O": 219}, "rms_displacement_along_one_axis_at_298_K_Å": {"Ba": 0.104, "Pd": 0.079, "W": 0.08, "O": 0.106}, "rms_displacement_along_one_axis_at_0_K_Å": {"Ba": 0.04, "Pd": 0.033, "W": 0.03, "O": 0.059}, "rms_displacement_by_axis_at_298_K_Å": {"Ba": {"c": 0.085, "perpendicular to c": 0.112}, "Pd": {"c": 0.091, "perpendicular to c": 0.072}, "W": {"c": 0.093, "perpendicular to c": 0.073}, "O": {"c": 0.115, "perpendicular to c": 0.101}}}, "ground_state": {"method": "r²SCAN", "program": "dft", "energy_above_hull_meV_per_atom": 79, "magnetic_order": "none"}, "notes_on_the_results": {"notes": ["The optical frequencies at Γ are without the shift of the longitudinal modes, which takes none above the highest.", "The zone's boundary is listed only where a wave doubles the cell. The softest mode there has 40% of its kinetic energy on Ba, 27% on W, 20% on O and 14% on Pd, and moves the atoms mostly perpendicular to c."]}, "run_times": {"this_property": ["r²SCAN single point, 13 runs (9 atoms, 192 k-points): 16 to 30 s each on 4 vCPUs, summing to 5.6 min.", "r²SCAN single point, 34 runs (18 atoms, 96 k-points): 8 to 32 s each on 16 vCPUs, summing to 7.5 min.", "r²SCAN DFPT permittivity and Born charges with their ground state (9 atoms, 5×5×5 k-mesh, further k-points of its own for the field's response): 12 s on 16 vCPUs (Intel Xeon).", "phonopy, phonon spectrum and thermal properties from given force constants (9 atoms): 3 s on 4 vCPUs (AMD EPYC).", "phonopy, phonon density of states from given force constants (9 atoms): 2 s on 4 vCPUs (AMD EPYC).", "phonopy, phonon dispersion from given force constants (9 atoms): 2 s on 4 vCPUs (AMD EPYC).", "Together these used 2.4 vCPU-hours."]}}